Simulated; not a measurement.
{"formula": "Ca2(SO4)2·H2O", "space_group": "C2", "property": "effective masses", "method": {"name": "r²SCAN without spin–orbit coupling or phonons, as the bare bands' conductivity masses, averaged over each edge's carriers at 300 K", "program": "The DFT code and BoltzTraP2 26.3.1", "known_error": "We have no test on bands as narrow as its holes', whose masses depend strongly on the functional, and whose real carriers often hop as small polarons, while in our tests the electrons' masses of 12 semiconductors were 8% off HSE06's."}, "notes": ["A carrier's mass is the harmonic mean over directions.", "The distance to the next band is the least at one k-point, among the states within 0.1 eV of the edge.", "A density-of-states mass gives the effective density of states at 300 K, and can lie under the conductivity mass where a band isn't parabolic.", "Coordinates of k are in the reciprocal axes of the conventional cell.", "The remaining notes are on the crystal's structure and ground state.", "The gap in r²SCAN is typically 20 to 30% too narrow, by our tests."], "structure": {"cell": {"a": 17.467, "b": 6.92, "c": 12.016, "beta": 133.63}, "sites": [["Ca", "2a", 0, 0, 0], ["Ca", "2b", 0, 0.5063, 0.5], ["Ca", "4c", 0.1622, 0.1624, 0.8789], ["Ca", "4c", 0.1645, 0.7088, 0.4004], ["H", "4c", 0.0283, 0.4259, 0.9716], ["H", "4c", 0.2363, 0.8764, 0.7885], ["H", "4c", 0.1752, 0.0159, 0.6497], ["S", "4c", 0.0795, 0.6703, 0.8544], ["S", "4c", 0.0862, 0.1907, 0.3626], ["S", "4c", 0.2473, 0.5053, 0.748], ["O", "2a", 0, 0.342, 0], ["O", "4c", 0.0113, 0.6754, 0.6851], ["O", "4c", 0.0089, 0.7161, 0.8788], ["O", "4c", 0.0127, 0.11, 0.2056], ["O", "4c", 0.0218, 0.2451, 0.3952], ["O", "4c", 0.1279, 0.4794, 0.9197], ["O", "4c", 0.1476, 0.3553, 0.3801], ["O", "4c", 0.1653, 0.8145, 0.9303], ["O", "4c", 0.1658, 0.0404, 0.4747], ["O", "4c", 0.1925, 0.9911, 0.7441], ["O", "4c", 0.1704, 0.3893, 0.7341], ["O", "4c", 0.1791, 0.8809, 0.2421], ["O", "4c", 0.1875, 0.127, 0.1122], ["O", "4c", 0.1836, 0.6282, 0.6085]], "relaxed_in": "r²SCAN", "starting_structure": "a measured one from the Crystallography Open Database"}, "values": {"electron_mass_mₑ": 0.59, "electron_masses_by_direction_mₑ": {"at 10° from c": 0.6, "across that direction": 0.58}, "electron_density_of_states_mass_mₑ": 0.58, "effective_density_of_conduction_states_at_300_K_per_cm3": 1.1e+19, "conduction_bottom_at": "Γ", "distance_to_the_next_conduction_band_eV": 0.95, "hole_mass_mₑ": 28, "hole_masses_by_direction_mₑ": {"at 16° from a": 24, "along b": 29, "at 16° from the normal to the ab plane": 33}, "hole_density_of_states_mass_mₑ": 17, "effective_density_of_valence_states_at_300_K_per_cm3": 1.8e+21, "valence_top_at": "zone-boundary point k = (0.5, 0.5, −0.5)", "distance_to_the_next_valence_band_eV": 0.0}, "ground_state": {"method": "r²SCAN", "program": "dft", "energy_above_hull_meV_per_atom": 9, "magnetic_order": "none"}, "notes_on_the_results": {"notes": ["The valence band comes within 0.02 eV of its top at Γ too."]}, "run_times": {"this_property": ["r²SCAN single point with band energies, 6 runs (45 atoms, 24 k-points): from 18 s (bands at 32 k-points) to 4.8 min (bands at 320 k-points) on 16 vCPUs, summing to 10 min.", "BoltzTraP2, band interpolation and Boltzmann transport (45 atoms, 14 bands, 246 irreducible k-points): 4 s on 4 vCPUs (AMD EPYC).", "Together these used 2.8 vCPU-hours."]}}